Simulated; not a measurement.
{"formula": "YNiGa3", "space_group": "Pnma", "property": "Bader charges", "method": {"name": "r²SCAN, with Bader's analysis of the density", "program": "our DFT code", "known_error": "In our tests on over 100 crystals, our DFT code's and VASP's mean charges of an element differed by 0.01 e in the median, and by about 0.3 e at most, in perchlorates, where our DFT code's match a calculation with all the electrons."}, "notes": ["Sites are numbered by element in the order of the structure's list, and are given only where an element's atoms differ by 0.05 e or more.", "A Bader charge is not an oxidation state: in a salt it's usually smaller, and in an alloy it also counts how the atoms share the space.", "Our own script averages the atoms' charges, and gives any maximum of the density on a bond between two like atoms of a non-metal or metalloid to those atoms.", "Electrons between the atoms, as in an electride, count as an atom's unless the density has a maximum there."], "values": {"mean_charges_e": {"Y": 1.58, "Ni": -0.73, "Ga": -0.28}, "charges_of_unlike_sites_e": {"Ga1": -0.14, "Ga2": -0.36, "Ga3": -0.34}, "mean_basin_volumes_Å3": {"Y": 16.2, "Ni": 14.6, "Ga": 18.2}}, "structure": {"cell": {"a": 8.074, "b": 4.059, "c": 10.412}, "sites": [["Y", "4c", 0.1918, 0.25, 0.0153], ["Ni", "4c", 0.0977, 0.25, 0.3532], ["Ga", "4c", 0.0585, 0.25, 0.5853], ["Ga", "4c", 0.3606, 0.25, 0.7197], ["Ga", "4c", 0.3826, 0.25, 0.2987]], "relaxed_in": "r²SCAN", "starting_structure": "a calculated one from the Alexandria database"}, "ground_state": {"method": "r²SCAN", "program": "our DFT code", "energy_above_hull_meV_per_atom": 15, "magnetic_order": "none"}, "run_times": {"this_property": ["Our DFT code, r²SCAN single point with Bader charges (20 atoms, 270 k-points): 31 s on 16 vCPUs (AMD EPYC)."]}}